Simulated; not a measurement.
{"formula": "La6Ag5Sb", "space_group": "Immm", "property": "orbital make-up of the electronic states", "method": {"name": "r²SCAN, with Löwdin's projections of the states", "program": "our DFT code", "known_error": "In our tests on 61 crystals, our DFT code and VASP agreed within 0.05 eV on a centre and 1 point on a share nine times in ten, but another choice of orbitals often changes a share by 10 to 60% of itself, and typically moves a centre by 0.1 eV, or by 0.3 for an early metal's d and 0.7 for a metal's p."}, "notes": ["Our DFT code projects the states on free atoms' orbitals, made orthogonal by Löwdin's method, and our own script averages over energy, so counts and shares are approximate.", "A shell's centre is the mean energy of the middle 80% of its filled states, over all its element's atoms, and its marks are the means around their 10% and 90% points. Its count includes its share of the bonds, so a formally empty shell has one too.", "Energies are from the Fermi level, and states are counted down to −12 eV, or −17 for La 5d, Sb 5s and Sb 5p. A shell may have gaps between its marks, so its centre is a mean and needn't be a level. Weight in a distant band can pull a mark far out, and the centre too.", "Densities of states are of both spins, and are converged to about 5%, except beside narrow peaks and in dips. Those at the Fermi level are averaged over about 0.1 eV, so beside a steep edge they take in its tail.", "The rest of the states lies in shells that aren't named, such as most elements' outer s, or in no orbital, as between the atoms. Most metals' empty p shells aren't projected on, so their neighbours' counts and shares take in part of that weight.", "The d shell of La is wide enough to take in part of the neighbours' states, so its weight in the filled states and at the Fermi level can be too high.", "The f shell of La is empty in the free atom, so its count is mixed in from other states, and its weight in the filled states and at the Fermi level depends much on the projection.", "These states are calculated without spin–orbit coupling, which would split Sb 5p."], "caution": "The crystal's structure or ground state is in some doubt; see the notes after the results.", "structure": {"cell": {"a": 5.382, "b": 7.73, "c": 16.347}, "sites": [["La", "4g", 0, 0.249, 0], ["La", "8l", 0, 0.2502, 0.3334], ["Ag", "2b", 0, 0.5, 0.5], ["Ag", "4i", 0, 0, 0.1686], ["Ag", "4j", 0.5, 0, 0.3238], ["Sb", "2c", 0.5, 0.5, 0]], "relaxed_in": "r²SCAN", "starting_structure": "a calculated one from the Alexandria database"}, "values": {"filled_shells": {"La 5d": {"electrons_per_atom": 2.3, "centre_eV": -1.74, "lower_mark_eV": -4.8, "upper_mark_eV": -0.2}, "La 4f": {"electrons_per_atom": 0.1, "centre_eV": -1.6, "lower_mark_eV": -5.0, "upper_mark_eV": -0.1}, "Ag 4d": {"electrons_per_atom": 9.7, "centre_eV": -5.01, "lower_mark_eV": -5.2, "upper_mark_eV": -4.7}, "Sb 5s": {"electrons_per_atom": 1.5, "centre_eV": -9.48, "lower_mark_eV": -9.6, "upper_mark_eV": -8.4}, "Sb 5p": {"electrons_per_atom": 3.6, "centre_eV": -2.67, "lower_mark_eV": -3.9, "upper_mark_eV": -1.4}}, "states_at_the_fermi_level_per_eV_per_atom": 0.94, "mean_states_per_eV_per_atom_in_ranges_from_the_fermi_level": {"−1.5 to 0 eV": 0.57, "−0.3 to 0 eV": 0.97, "0 to 0.3 eV": 0.92, "0 to 1.5 eV": 1.27}, "shares_at_the_fermi_level_percent": {"La 5d": 74, "La 4f": 6, "Ag 4d": 4, "Sb 5p": 2, "the rest": 15}, "states_at_the_fermi_level_per_eV_per_atom_of_its_element": {"La 5d": 1.39, "La 4f": 0.11, "Ag 4d": 0.081, "Sb 5s": 0.019, "Sb 5p": 0.2}}, "ground_state": {"method": "r²SCAN", "program": "our DFT code", "energy_above_hull_meV_per_atom": 55, "magnetic_order": "ferromagnetic", "kind_of_order_is_decided_in_this_method": false}, "notes_on_the_results": {"notes": ["Within 1.5 eV of the Fermi level the density of states, per eV and atom and averaged over about 0.1 eV, is highest (2.81) at the upper end of that range. Within 1.5 eV of the Fermi level it is lowest (0.090) at −1.35 eV.", "The remaining notes are on the crystal's structure and ground state.", "The magnetic order is undecided, since the lowest states are too close to rank with confidence. DFT often gives a metal weak moments that the real one lacks, so this one's may not be real."]}, "run_times": {"this_property": ["Our DFT code, r²SCAN single point with density of states (12 atoms, 7×7×7 k-mesh, 13×13×13 k-mesh for the density of states, spin-polarised): 3.5 min on 16 vCPUs (AMD EPYC)."]}}